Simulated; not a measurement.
{"fragment": "Al(N(CH3)2)Cp", "formula": "AlC7H11N", "abbreviations": {"Cp": "cyclopentadienyl, C5H5"}, "face": "Ni₂Al₃(10-11)", "about": "Part of a network of reactions for the thermal atomic layer deposition of Ni2Al3 on itself. The slab was cut from the crystal at rev-vdW-DF2's lattice (a = 4.023, c = 4.895 Å), and is 8.5 Å thick, with its lowest 56% of atoms held and Al outermost. In rev-vdW-DF2 it had the lowest surface energy of 27 endings of 9 low-index faces that aren't polar, each in its smallest cell, at chemical potentials midway between those of the film's equilibria with its two neighbouring solids. In rev-vdW-DF2's tests of this slab with Cl, CO and an adatom, a finer k-mesh than the energies' moved an energy of adsorption by up to 0.01 eV (0.9%), a wider cell (where the site was the same) by 0.01 eV (0.9%), and more held layers by 0.04 eV (2.9%), where the percentages are of those energies' mean size.", "method": "Plane-wave PAW DFT. rev-vdW-DF2 made the structures and vibrations, from starts that learned potentials proposed, and r²SCAN+rVV10, optB88-vdW and RPBE are single points on those structures. optB88-vdW is close kin to rev-vdW-DF2, so their agreement shows little, and RPBE has no dispersion, so it binds large fragments too weakly. A star marks what is adsorbed. Each fragment is alone in its cell on a clean face, where a film that grows is crowded and rough. Energies are electronic, with no zero-point energy unless they say so. The slab is Al60Ni30, with its lowest 50 atoms held, in a cell of 1.21 nm² by 27.5 Å, with a dipole correction. Its k-mesh is 2×2 shifted for structures and 3×3 for energies, which are extrapolated from a Gaussian smearing of 0.2 eV. Each energy had a search for lower electronic states. rev-vdW-DF2's also tested for a magnet, and the other methods have spin only where it found one. Free molecules and solids were relaxed in rev-vdW-DF2 too, in cells and meshes of their own, and each method has one cutoff for them and the slab. Atoms count as bonded within 1.22 times the sum of their covalent radii plus 0.1 Å, and hollows of different stacking aren't told apart. Wavenumbers are with the slab held still, so by the reduced mass the stretch of a bond to one of its atoms is too low, by up to about half where that atom is much the lighter.", "search": "The learned potential PET-MAD relaxed 112 starts, which were made by docking it at random sites. It then tried 96 changes to the lowest. Another learned potential relaxed 144 more starts. DFT relaxed 5 of the proposed structures.", "known_errors": ["Against 9 binding energies of H, O and small molecules on Ru, Rh and Ir, derived from measurements, the mean absolute error was 0.33 eV (29% of the mean size) in rev-vdW-DF2, 0.49 (43%) in r²SCAN+rVV10, 0.33 (29%) in optB88-vdW and 0.29 (25%) in RPBE. In rev-vdW-DF2, all of them were too strong. RPBE's error is mostly that of NH₃ and two alkanes, which it binds too weakly or not at all. In rev-vdW-DF2, 7 differences between them of over 0.2 eV (0.61 on average) were 25% off, and 100% had the right sign. So rev-vdW-DF2 missed our pass mark (0.2 eV and 25%, with differences under 50% off and 85% right in sign). Trends between faces are barely tested. No measured case had a halogen, a precursor or a large ligand, or was on Mo or a compound.", "In all 26 whole reactions that were checked against tabulated enthalpies (of metal halides, carbonyls and RuO₄), all four methods put the way from the gaseous precursor to the film too far uphill, by a mean 1.6 to 1.9 eV a molecule (47% to 57% of the mean size). Their spread doesn't show this error, and how it's shared among the steps is unknown.", "A random 75 early fragments were searched again, about three times as hard and from another seed. In rev-vdW-DF2 that found a state over 0.1 eV lower (3% of a mean formation energy) in 6 of them, by at most 0.8 eV. The larger ones among them had had about 50 to 65 starts on PET-MAD, where later ones have 112."], "formation_energy_eV": {"reaction": "Al(solid) + 7 CH4(g) + NH3(g) → Al(N(CH3)2)(Cp)* + 10 H2(g)", "rev-vdW-DF2": 5.36, "r²SCAN+rVV10": 6.27, "optB88-vdW": 5.08, "RPBE": 7.89, "range": "2.81 eV, 46% of their mean size (1.19 eV without RPBE)", "signs": "agree"}, "in_rev-vdW-DF2": {"bonded": "Al to 4 Al; N to 1 Al; C to 1 Al (×2)", "bonds_to_the_slab_Å": {"Al1–Al(s)": [2.65, 2.67, 2.75, 2.78], "N6–Al(s)": [2.01], "C13–Al(s)": [2.07], "C15–Al(s)": [2.07]}, "own_bonds_Å": {"Al1–N6": 1.99, "C2–N6": 1.48, "N6–C7": 1.48, "C11–C13": 1.49, "C13–C15": 1.56, "Al1–C17": 2.0, "C15–C17": 1.57, "C11–C19": 1.36, "C17–C19": 1.49}, "bader_charge_e": "not given, as its basins were doubtful", "work_function_eV": {"clean": 3.87, "with_it": 3.53}, "largest_move_of_a_slab_atom_Å": 0.47, "poses_and_their_eV_above_it_on_the_structures_mesh": [["Al to 4 Al; N to 1 Al; C to 1 Al (×2)", 0.0], ["Al to 4 Al; N to 1 Al", 0.13]], "structure_Å": "Al1 0.00 0.00 1.95; C2 -2.38 -1.45 2.82; H3 -2.26 -1.25 3.90; H4 -2.90 -0.59 2.36; H5 -3.02 -2.35 2.71; N6 -1.07 -1.66 2.18; C7 -0.39 -2.80 2.83; H8 -0.98 -3.73 2.71; H9 -0.27 -2.61 3.92; H10 0.61 -2.95 2.40; C11 -1.04 3.69 2.61; H12 -1.80 4.48 2.65; C13 0.35 3.91 2.12; H14 0.87 4.67 2.74; C15 0.99 2.49 2.21; H16 2.02 2.51 2.60; C17 0.03 1.63 3.10; H18 0.40 1.45 4.13; C19 -1.22 2.45 3.13; H20 -2.16 2.10 3.57; Al(s) -1.54 1.01 -0.09; Al(s) 1.68 -0.89 0.11; Al(s) 1.11 1.88 0.23; Al(s) -1.05 -1.69 0.17; Al(s) 0.39 4.64 0.18"}, "run_times": ["a search for a fragment's poses with the learned potential PET-MAD (110 atoms): 1,219 s on 16 vCPUs (AMD EPYC).", "relaxations with a learned potential, and not DFT (110 atoms): 34 s on one shared H100.", "rev-vdW-DF2 relaxation of a slab, 6 runs (90 to 110 atoms): 31 to 540 s each on 16 vCPUs (AMD EPYC, Intel Xeon).", "rev-vdW-DF2 single point on a slab, with a search for lower electronic states, 3 runs (90 to 110 atoms): 22 to 587 s each on 16 vCPUs (AMD EPYC, Intel Xeon).", "r²SCAN+rVV10 single point on a slab, with a search for lower electronic states, 2 runs (90 to 110 atoms): 209 to 330 s each on 16 vCPUs (Intel Xeon).", "optB88-vdW single point on a slab, with a search for lower electronic states, 2 runs (90 to 110 atoms): 52 to 123 s each on 16 vCPUs (AMD EPYC, Intel Xeon).", "RPBE single point on a slab, with a search for lower electronic states, 2 runs (90 to 110 atoms): 51 to 205 s each on 16 vCPUs (Intel Xeon).", "rev-vdW-DF2 force constants of an adsorbate by finite differences in the DFT code, 4 runs (110 atoms): 491 to 735 s each on 16 vCPUs (AMD EPYC, Intel Xeon)."]}